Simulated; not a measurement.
{"formula": "La2CoRh3As4", "space_group": "P-4m2", "property": "altermagnetism and spin splitting", "method": {"name": "r²SCAN", "program": "dft", "known_error": "Its classing of a given order agreed with a second analysis for all 137 antiferromagnets in our tests, so it is as sure as the calculated order and structure."}, "notes": ["In the calculated order, spins are opposed in all of the Co–Co pairs at 4.34 Å and in none at 6.14 Å. The real crystal's pattern can be another.", "The remaining notes are on the crystal's structure and ground state.", "r²SCAN puts the magnetic metals Cr, Fe and Co too low in energy beside many of their compounds, so one that has been made can seem unstable, most of all where that element is among its competing phases.", "r²SCAN can give a metal moments that are too large, or that the real one lacks, and can choose the wrong order."], "values": {"is_altermagnet": false, "largest_spin_moment_within_a_sphere_μB": 1.59}, "structure": {"cell": {"a": 4.34, "c": 9.783}, "sites": [["La", "2g", 0, 0.5, 0.2521], ["Co", "1a", 0, 0, 0], ["Rh", "1b", 0.5, 0.5, 0], ["Rh", "2g", 0, 0.5, 0.6168], ["As", "1c", 0.5, 0.5, 0.5], ["As", "1d", 0, 0, 0.5], ["As", "2g", 0, 0.5, 0.8722]], "relaxed_in": "r²SCAN", "starting_structure": "a calculated one from the Alexandria database"}, "ground_state": {"method": "r²SCAN", "program": "dft", "energy_above_hull_meV_per_atom": 33, "magnetic_order": "antiferromagnetic"}, "notes_on_the_results": {"notes": ["It isn't an altermagnet, since a translation takes one spin's atoms to the other's, which makes the two spins' bands the same at every k-point. None of the orders that were searched is one."]}}